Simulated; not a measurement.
{"formula": "Ni9Ge2S2", "space_group": "I-4m2", "property": "phonon-limited electrical resistivity", "method": {"name": "Harmonic phonons and their coupling to the electrons by linear response in r²SCAN, without spin–orbit coupling, and then the Boltzmann equation, whose result our own script scales to the converged plasma energy", "program": "dft", "known_error": "In our tests it gave 0.35 to 1.6 times the measured resistivities of 37 compounds, and typically 0.85 times."}, "notes": ["The mesh of phonons stands for a supercell 18 Å wide. The electrons' smearing of 0.4 eV, with which the phonons were calculated, can hide a weak charge-density wave. For the sums over the Fermi surface, the phonons and their coupling were interpolated onto a much denser mesh.", "The resistivity that is given without an axis is the inverse of the conductivity's mean over directions, the mean free path is a mean too, and the plasma energy a root mean square.", "In our tests on 20 superconductors, λ in r²SCAN was typically 1.5 times the value inferred from experiment."], "caution": "Some of these results are doubtful; see the notes after them.", "structure": {"cell": {"a": 3.562, "c": 24.475}, "sites": [["Ni", "2a", 0, 0, 0], ["Ni", "4e", 0, 0, 0.1075], ["Ni", "4e", 0, 0, 0.2501], ["Ni", "4e", 0, 0, 0.3942], ["Ni", "4f", 0, 0.5, 0.1796], ["Ge", "4f", 0, 0.5, 0.6776], ["S", "4f", 0, 0.5, 0.0524]], "relaxed_in": "r²SCAN", "starting_structure": "a calculated one, made by putting other elements into a structure from the Materials Project or the Crystallography Open Database and relaxing it with the learned potential PET-OMat"}, "values": {"resistivity_300K_microohm_cm": 56, "resistivity_by_axis_300K_microohm_cm": {"a": 42, "c": 180}, "resistivity_rise_300K_percent_per_K": 0.37, "resistivity_77K_microohm_cm": 8.3, "resistivity_of_8nm_wire_along_best_of_three_axes_300K_microohm_cm": 51, "current_weighted_mean_free_path_300K_nm": 3.4, "drude_lifetime_300K_fs": 12, "electronic_thermal_conductivity_by_wiedemann_franz_300K_W_per_m_K": 13, "plasma_energy_eV": 2.7, "plasma_energy_by_axis_eV": {"a": 3.2, "c": 1.5}, "root_mean_square_fermi_speed_1e6_m_per_s": 0.25, "states_of_both_spins_at_fermi_level_per_eV_per_atom": 0.57, "electron_phonon_coupling_lambda": 0.33, "transport_electron_phonon_coupling": 0.39, "phonon_energy_below_which_half_of_the_transport_coupling_lies_meV": 16, "phonon_energy_below_which_half_of_the_resistivity_at_77K_lies_meV": 14}, "ground_state": {"method": "r²SCAN", "program": "dft", "energy_above_hull_meV_per_atom": 15, "magnetic_order": "none"}, "notes_on_the_results": {"notes": ["In μΩ cm, the resistivity is 1207 times the transport coupling, λ_tr, over the square of the plasma energy in eV, times 0.94 for how fully 300 K excites the phonons, and times 0.95 for the rest: the current favours the states that scatter least, and the bands change within kT of the Fermi level. The rise with temperature and the value at 77 K are by Ziman's formula, which at 77 K lay 10 to 80% above the full Boltzmann equation in our tests.", "The wire is a square one along b, the best of three directions at right angles, whose walls scatter every electron diffusely. Wires in other directions may differ: in our two tests on cubic metals, they gave up to 7% more in NiAl, and about twice as much in ReO₃.", "The mean free path isn't scaled to the converged plasma energy, and its convergence with the mesh for the Fermi surface wasn't checked. With an eighth of the points on the mesh for the Fermi surface, the resistivity comes out 2% lower, and the wire's differs by 1%. The full mesh's density of states is within 3% of the converged one. The phonons' own mesh wasn't refined. The phonons were calculated directly at none of the wavevectors that would double the primitive cell, so an instability there could be missed."]}, "run_times": {"this_property": ["r²SCAN single point, 2 runs (13 atoms): 15 s (81 k-points) and 48 s (675 k-points) on 4 vCPUs (Intel Xeon).", "r²SCAN relaxation (13 atoms, 256 k-points, 3 steps): 13 s on 16 vCPUs (Intel Xeon).", "r²SCAN DFPT electron–phonon coupling with its ground state, Boltzmann resistivity and Eliashberg equations (13 atoms, 200 k-points, 25-point q-mesh, 5,400-point fine k- and q-mesh): 48 min on 60 vCPUs (Intel Xeon).", "Together these used 48 vCPU-hours."]}}